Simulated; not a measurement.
{"material": "amorphous SiO₂/largely crystalline HfO₂ with an oxide layer of 50% Be and 50% Tm", "family": "dipole layers between amorphous silica and largely crystalline hafnia", "design": {"dopant": "Be", "codopant": "Tm", "share": 50}, "added_cations_1e14_per_cm2": {"Be": 3.63, "Tm": 3.63}, "method": "Learned potentials made this structure. NEP89 quenched the two films, and PET-MAD relaxed them, and then, with every mass set to 25 u, melted the middle of the stack at 5000 K, held it at 3200 K for 4.5 ps, cooled it to 1400 K in 9 ps and then to 100 K, and relaxed it. r²SCAN in our DFT code at 500 eV (PAW, Γ point, dipole correction) then relaxed it for up to 12 steps, towards 0.12 eV/Å. Atoms tagged 0 stayed where the potentials put them, and those tagged 2 moved as one body. The undoped stacks' and crystalline oxides' values were calculated beforehand in our DFT code, with the same PAW files. A threshold shift is the vacuum step of a blank, which is the same stack with a layer of HfO₂, less this stack's. The learned potential is poor for open 4f shells, so it melted Lu in place of Tm, and only the DFT relaxation tells the two apart. There Tm is trivalent, with its 4f electrons held in the core, so their levels are left out of the gap.", "check_against_measurements": {"summary": "This method missed its check against measured shifts twice. At first, against the stack with no layer, only three of La, Al, Y, Mg and Sc had the right sign, where four were asked. The blank was brought in after that, and Ti, Ta, Sr and three lanthanides were tried, the last with Y standing in for them in the melt. Differences between layers were then 0.32 V off (root mean square), where 0.25 was allowed and predicting no change gives 0.44. Against the blank, ten of the 11 shifts were too negative, and two of the three measured as positive weren't reproduced. The most negative shift was about twice the largest reported for it, and for the four new elements with negative measured shifts, differences were no better than predicting none. So the check supports a large change's direction, and not its size. Most measured doses are unknown, and two values are inferred from abstracts. The other elements, and the gap, thickness and energy, are unchecked.", "properties": {"threshold shift": {"bar": "missed, with differences between layers 0.32 V off, where 0.25 was allowed and predicting no change gives 0.44, and two of three measured positive shifts not reproduced", "least_change_taken_as_resolved": "0.75 V"}}}, "limits": "There is no silicon channel, gate metal or fixed charge, and the layer was put at the interface by hand. The potentials have no explicit long-range electrostatics. PET-MAD's energies favour large dipoles more than r²SCAN's do, so it probably exaggerates differences between layers. The slab's free faces can set its gap. The melt's height is fixed by an assumed volume for each oxide, which the added thickness mostly repeats.", "caution": "Some of these results are doubtful; see the notes after them.", "zero_of_the_shifts": "The blank only adds HfO₂ to HfO₂, which should shift nothing, yet its vacuum step lies 0.26 ± 0.05 V from that of the stack with no layer, for an unknown cause. So the zero of these shifts is unsure by about that much, and those from the blank were mostly more negative than the measured ones. This layer's mean shift is negative from the blank and positive from the stack with no layer, so the calculation doesn't show which way it moves a threshold.", "cells": 127, "threshold_shift_V": {"mean": -0.06, "standard_error": 0.083}, "added_thickness_angstrom": {"mean": 1.783, "standard_error": 0.022}, "slab_gap_r2SCAN_plus_HSE06_opening_eV": {"mean": 5.011, "standard_error": 0.046}, "energy_per_cation_from_crystalline_oxide_eV": {"mean": 0.303, "standard_error": 0.034}, "single_cells_shifts_V": [0.07, -1.03, 0.69, -1.39, -0.39, 0.43, 0.2, -1.98, 0.3, 0.34, -0.14, -0.74, -1.09, -0.31, 0.82, -0.58, -1.77, -0.94, 1.94, -0.0, -2.6, 0.28, -0.02, 0.66, -0.49, 1.37, -1.3, -0.19, 0.13, 0.29, -0.39, -1.49, -0.46, 0.23, -0.3, -0.66, -0.29, 0.94, 0.55, -0.89, -0.12, 0.9, 0.24, -0.22, 0.72, -0.09, -1.5, 0.61, 1.57, 1.23, 0.63, -0.18, -0.44, 0.95, 2.34, -0.33, -0.36, 1.37, -0.38, 0.15, -1.91, 0.66, 0.17, -0.72, 0.94, -0.52, -0.05, 0.2, -0.23, -0.59, 1.02, -0.47, -1.62, -0.78, -1.73, 0.26, -1.24, 0.45, -0.79, -0.56, 1.13, 0.58, -1.31, -0.5, 0.77, -1.05, 0.44, -0.85, -0.97, 0.3, -0.72, 0.87, 0.42, 1.4, -0.39, -0.57, -0.34, -1.52, -0.97, -0.95, -1.89, 1.11, -0.63, 2.21, -0.53, -0.07, -0.61, -0.19, -0.86, -1.14, -0.09, 1.33, 1.25, 1.0, -0.65, 0.59, 0.17, -0.04, 0.75, 0.42, 0.64, 1.64, -0.08, -0.41, 1.3, 0.45, 1.61], "report": "Means over 127 cells, each ± its standard error. Learned potentials melted, quenched and relaxed them, and r²SCAN relaxed their middles further.\nLeft out: 1 because the gap was under 0.2 eV.\nThreshold shift from the blank: −0.06 ± 0.08 V. Single cells scatter by 0.94 V, with quartiles of −0.64, −0.09 and +0.60 V.\nThat is a dipole of −0.02 ± 0.03 D for each added cation, counted positive where the hafnia's side is positive.\nFrom the stack with no layer, the shift would be +0.20 ± 0.08 V. The check against measurements didn't settle which zero is better.\nFormal ionic charges on the same atoms, with no electronic screening, would give +0.18 ± 0.29 V from the blank.\nIn 4 of the cells, HSE06 at fixed atoms moves the shift by −0.00 ± 0.02 V. That isn't included.\nNo measured shift was compared for Be.\nNo measured shift was compared for Tm.\nBe: effective coordination number 3.2, with Be–O bonds of 1.58 Å. Of its oxygens, 47% also bind Si and 56% Hf. Its depths have a standard deviation of 2.1 Å.\nTm: effective coordination number 5.2, with Tm–O bonds of 2.21 Å. Of its oxygens, 49% also bind Si and 59% Hf. Its depths have a standard deviation of 1.8 Å.\nAgainst the stack with no layer, Si–O–Si bridges change by −3.3 ± 0.2 a cell, and oxygens on just one Si by +6.7 ± 0.3. Against the blank, whose HfO₂ itself opens about two bridges, they change by −1.3 ± 0.2 and +2.6 ± 0.4.\nThickness added to the stack with no layer: +1.78 ± 0.02 Å. The melt was held 1.82 Å taller, by an assumed 25.1 Å³ for each added cation with its oxygen, so this thickness mostly repeats an input.\nGap of the whole slab: 5.01 ± 0.05 eV, against 5.09 in the blank. It is r²SCAN's mean of 3.95 eV, plus the 1.06 eV that HSE06 adds in 4 of the cells.\nIn r²SCAN the highest filled state lies 95% on O, with 33% in the two unmelted outer layers. In r²SCAN the lowest empty state lies 52% on Hf, 43% on O, with 68% in the two unmelted outer layers. A state's shares are as our DFT code divides it among the atoms, and another division would give other shares.\nEnergy to take in a cation from BeO (space group 186, relaxed in r²SCAN in VASP) and Tm₂O₃ (space group 206, relaxed in r²SCAN in VASP): +0.30 ± 0.03 eV. It includes what the fast quench leaves in the glass.\nThe learned potential is poor for open 4f shells, so it melted Lu in place of Tm, and only the DFT relaxation tells the two apart. There Tm is trivalent, with its 4f electrons held in the core, so their levels are left out of the gap.\nr²SCAN's root mean square force on the melted atoms was 0.19 eV/Å before it relaxed them. The largest force left in a cell has a median of 0.10 eV/Å, and is at most 2.16.", "notes_on_the_results": {"known_limit": "Where our DFT code holds a lanthanide's 4f shell in the core, it uses pslibrary's PAW files with an added f projector. That projector was set by agreement with VASP, so a repeat in VASP isn't wholly independent. "}, "run_times": ["melt and quench of 2 cells with the learned potential PET-MAD, 64 runs (162 atoms): 2,083 to 5,245 s each on 4 vCPUs (AMD EPYC, Intel Xeon).", "r²SCAN relaxation in our DFT code, 128 runs (162 atoms): 116 to 1,040 s each on 16 vCPUs (AMD EPYC, Intel Xeon).", "HSE06 single point in our DFT code, 4 runs (162 atoms): 441 to 1,067 s each on 16 vCPUs (AMD EPYC, Intel Xeon)."]}